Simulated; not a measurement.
{"step": "Hf(N(CH3)2)4(NH)* + H* → Hf(N(CH3)2)3(NH)* + HN(CH3)2*", "face": "HfN(100)", "about": "Part of a network of reactions for the thermal atomic layer deposition of HfN on itself. The slab was cut from the crystal at rev-vdW-DF2's lattice (a = 4.529 Å), and is 6.9 Å thick, with its lowest 50% of atoms held and Hf and N outermost. In rev-vdW-DF2 it had the lowest surface energy of 6 endings with the film's own formula, of 6 low-index faces that aren't polar, each in its smallest cell. In rev-vdW-DF2's tests of this slab with Cl, CO and an adatom, a finer k-mesh than the energies' moved an energy of adsorption by up to 0.02 eV (1.1%), a wider cell (where the site was the same) by 0.01 eV (0.6%), and more held layers by 0.07 eV (3.0%), where the percentages are of those energies' mean size. Its low work function can bring the program's warning of density in the vacuum, but 7.5 Å more vacuum moved the energies of NH₃, NH₂ and Br by at most 0.001 eV (0.1% of their binding). Vibrations are taken on a rigid slab, so by the reduced mass the stretch of a bond to one of its N, other than H's, can be a quarter or more too low.", "method": "Plane-wave PAW DFT in our DFT code. rev-vdW-DF2 made the structures and vibrations, from starts that learned potentials proposed, and r²SCAN+rVV10, optB88-vdW and RPBE are single points on those structures. optB88-vdW is close kin to rev-vdW-DF2, so their agreement shows little, and RPBE has no dispersion, so it binds large fragments too weakly. A star marks what is adsorbed. Each fragment is alone in its cell on a clean face, where a film that grows is crowded and rough. Energies are electronic, with no zero-point energy unless they say so. The slab is Hf60N60, with its lowest 60 atoms held, in a cell of 1.54 nm² by 27.5 Å, with a dipole correction. Its k-mesh is 2×2 shifted for structures and 3×3 shifted for energies, which are extrapolated from a Gaussian smearing of 0.2 eV. Each energy had a search for lower electronic states. rev-vdW-DF2's also tested for a magnet, and the other methods have spin only where it found one. Wavenumbers are with the slab held still, so by the reduced mass the stretch of a bond to one of its atoms is too low, by up to about half where that atom is much the lighter. Reactants and products are each at their lowest found, and apart, from runs that aren't among those timed here. Atoms count as bonded within 1.22 times the sum of their covalent radii plus 0.1 Å, and hollows of different stacking aren't told apart.", "search": "The learned potential PET-MAD began 18 scans and 40 guesses with the bonds half made, and refined the lowest, which it also tried at 24 other places. Another learned potential climbed from 32 copies of the lowest tops. DFT tried 2 of the lowest paths, and a lower one may exist. Moves between sites and conformers are taken to be faster than the step. One calculator jumped between all these structures, which is the likely cause of any warning on its trajectory's energy.", "known_errors": ["Against 15 barriers of small molecules on Ru, Rh, Ir and NiAl, derived from measurements (three are those of functionals that match molecular beams, one of them RPBE), the mean absolute error was 0.41 eV (46% of the mean size) in rev-vdW-DF2, 0.50 (55%) in r²SCAN+rVV10, 0.35 (39%) in optB88-vdW and 0.16 (18%) in RPBE. On average rev-vdW-DF2 put the 7 from the gas 0.56 eV (77%) too low, the 5 splittings on the surface 0.29 eV (31%) too low and the 3 recombinations 0.28 eV (22%) too high. In rev-vdW-DF2, 29 differences between them of over 0.2 eV (0.87 on average) were 58% off, and 86% had the right sign. So rev-vdW-DF2 missed our pass mark (0.2 eV and 25%, with differences under 50% off and 85% right in sign). RPBE met it. Trends between faces are barely tested. No measured case had a halogen, a precursor or a large ligand, or was on Mo or a silicide.", "In all 26 whole reactions that were checked against tabulated enthalpies (of metal halides, carbonyls and RuO₄), all four methods put the way from the gaseous precursor to the film too far uphill, by a mean 1.6 to 1.9 eV a molecule (47% to 57% of the mean size). Their spread doesn't show this error, and how it's shared among the steps is unknown.", "A random 162 steps were searched again on PET-MAD alone, about three times as hard and from another seed. In rev-vdW-DF2 its top was over 0.1 eV lower (about 14% of a typical barrier) in 24, and that much higher in 11. Only 10 of the lower ones were converged saddles that lead to the products, and those were at most 0.5 eV lower.", "As a test of the program alone, VASP made r²SCAN+rVV10 single points on the same structures for 1099 steps of smaller fragments without spin. Its barriers differed from our DFT code's by a mean 0.004 eV (0.6% of their mean size), and by at most 0.03."], "outcome": "The top is a saddle that was converged on DFT's forces, with a negative curvature along its mode. DFT relaxations from its two sides gave the structures before and after it. Those could stop at 0.05 eV/Å, so either may be a shelf and no true minimum.", "top_above_the_reactants_eV": {"rev-vdW-DF2": 1.91, "r²SCAN+rVV10": 2.23, "optB88-vdW": 2.11, "RPBE": 1.99, "range": "0.32 eV, 16% of their mean size (0.32 eV without RPBE)"}, "reaction_energy_eV": {"rev-vdW-DF2": 0.18, "r²SCAN+rVV10": 0.5, "optB88-vdW": 0.34, "RPBE": -0.2, "range": "0.70 eV, 230% of their mean size (0.32 eV without RPBE)", "signs": "differ, but only by RPBE's"}, "rates": {"about": "By transition-state theory, at kT/h over the highest in free energy of the top and the two sides, with no tunnelling, diffusion or count of equivalent paths. Where two fragments meet, a constant is per site, and is to be multiplied by both coverages. The adsorbate's atoms vibrate harmonically on a rigid slab, with imaginary modes and those under 50 cm⁻¹ raised to that, which understates the entropy of what is loosely bound.", "°C": [200, 300, 400], "forward": {"rev-vdW-DF2_zero_point_change_to_the_top_eV": 0.01, "rev-vdW-DF2_prefactor_over_the_top_at_300_°C_per_s": "7.8e+12", "log10_rate_constant_per_s": {"rev-vdW-DF2": [-7.5, -3.9, -1.4], "r²SCAN+rVV10": [-10.9, -6.7, -3.8], "optB88-vdW": [-9.7, -5.7, -3.0], "RPBE": [-8.4, -4.6, -2.0], "range": [3.4, 2.8, 2.4], "range_without_RPBE": [3.4, 2.8, 2.4]}}, "backward": {"rev-vdW-DF2_zero_point_change_to_the_top_eV": -0.14, "rev-vdW-DF2_prefactor_over_the_top_at_300_°C_per_s": "2.1e+11", "log10_rate_constant_per_s": {"rev-vdW-DF2": [-5.6, -2.6, -0.5], "r²SCAN+rVV10": [-5.5, -2.6, -0.5], "optB88-vdW": [-6.1, -3.0, -0.9], "RPBE": [-10.4, -6.6, -3.9], "range": [4.9, 4.0, 3.4], "range_without_RPBE": [0.6, 0.4, 0.4]}}}, "in_rev-vdW-DF2": {"apart": {"Hf(N(CH3)2)4(NH)*": "Hf to 4 Hf and 1 N; N to 1 Hf (×4)", "H*": "H to 1 Hf", "Hf(N(CH3)2)3(NH)*": "Hf to 4 Hf and 1 N; N to 1 Hf (×3)", "HN(CH3)2*": "N to 1 Hf"}, "along_the_path": {"before": {"eV_against_the_top_on_the_structures_mesh": -0.29, "parting_Hf1–N33_Å": 2.48, "forming_N33–H40_Å": 2.49, "bonded": "Hf to 4 Hf and 1 N; N to 1 Hf (×4); H to 1 N"}, "top": {"eV_against_the_top_on_the_structures_mesh": 0.0, "parting_Hf1–N33_Å": 3.35, "forming_N33–H40_Å": 1.42, "bonded": "Hf to 4 Hf and 1 N; N to 1 Hf (×4); H to 1 Hf and 1 N"}, "after": {"eV_against_the_top_on_the_structures_mesh": -0.66, "parting_Hf1–N33_Å": 3.58, "forming_N33–H40_Å": 1.03, "bonded": "Hf to 4 Hf and 1 N; N to 1 Hf (×4)"}}, "at_the_top": {"bonds_to_the_slab_Å": {"Hf1–N(s)": [2.31], "Hf1–Hf(s)": [3.23, 3.26, 3.35, 3.46], "N6–Hf(s)": [2.35], "N15–Hf(s)": [2.3], "N33–Hf(s)": [2.37], "N38–Hf(s)": [2.1], "H40–N(s)": [1.22], "H40–Hf(s)": [2.13]}, "own_bonds_Å": {"Hf1–N6": 2.21, "C2–N6": 1.47, "N6–C7": 1.47, "Hf1–N15": 2.48, "C11–N15": 1.47, "N15–C16": 1.46, "Hf1–N24": 2.09, "C20–N24": 1.45, "N24–C25": 1.45, "C29–N33": 1.46, "N33–C34": 1.46, "Hf1–N38": 2.03}, "bader_charge_e": -1.1, "bader_charges_e": {"Hf1": 2.23, "C2": 0.3, "N6": -1.2, "C7": 0.29, "C11": 0.31, "N15": -1.21, "C16": 0.32, "C20": 0.35, "N24": -1.17, "C25": 0.35, "C29": 0.32, "N33": -1.15, "C34": 0.3, "N38": -1.44}, "work_function_eV": {"clean": 2.87, "with_it": 2.77}, "d_band_centre_of_the_bonded_atoms_when_clean_eV": 1.44, "largest_move_of_a_slab_atom_Å": 0.26, "wavenumbers_cm-1": "892i 55 62 73 82 89 92 102 111 121 140 155 162 171 175 183 202 209 219 222 227 238 243 251 259 263 273 274 285 289 315 323 327 336 408 424 469 472 479 483 501 506 510 569 622 900 902 908 949 1014 1018 1028 1042 1052 1062 1064 1066 1088 1090 1094 1110 1113 1117 1118 1131 1187 1190 1197 1224 1232 1357 1362 1371 1381 1383 1388 1396 1401 1407 1412 1413 1419 1421 1426 1429 1432 1437 1441 1443 1449 1450 1455 1459 1465 1495 2614 2691 2752 2824 2826 2833 2836 2844 2847 2855 2873 2876 2892 2896 2899 2912 2917 2930 3013 3020 3024 3056 3077 3102 3395", "structure_Å": "Hf1 0.00 0.00 2.42; C2 2.63 1.62 2.83; H3 3.08 0.70 2.44; H4 3.27 2.50 2.54; H5 2.63 1.59 3.94; N6 1.27 1.80 2.30; C7 0.76 3.05 2.90; H8 1.44 3.89 2.66; H9 -0.23 3.29 2.52; H10 0.71 2.98 4.01; C11 -2.58 2.53 2.73; H12 -2.01 3.33 2.22; H13 -3.66 2.69 2.52; H14 -2.44 2.70 3.82; N15 -2.16 1.20 2.30; C16 -3.11 0.27 2.92; H17 -4.16 0.44 2.54; H18 -2.84 -0.76 2.68; H19 -3.16 0.39 4.02; C20 -0.77 0.70 5.39; H21 -0.04 1.07 6.13; H22 -1.15 1.57 4.84; H23 -1.62 0.27 5.97; N24 -0.18 -0.27 4.49; C25 0.36 -1.37 5.26; H26 0.85 -2.11 4.61; H27 -0.44 -1.90 5.82; H28 1.10 -1.03 6.01; C29 -2.82 -3.06 2.95; H30 -3.67 -2.56 2.44; H31 -3.10 -4.12 3.10; H32 -2.73 -2.59 3.95; N33 -1.59 -2.93 2.16; C34 -0.57 -3.81 2.73; H35 -0.61 -3.83 3.84; H36 -0.73 -4.89 2.43; H37 0.43 -3.50 2.42; N38 1.57 -1.26 2.20; H39 2.20 -1.67 2.90; H40 -2.10 -3.70 1.08; Hf(s) 1.08 1.79 -0.03; Hf(s) 1.86 -1.38 0.12; Hf(s) -2.09 1.01 0.01; Hf(s) -1.28 -2.08 -0.02; N(s) -0.11 -0.16 0.12; N(s) -2.46 -4.12 0.00"}}, "notes": ["Whatever has over nine atoms other than H is in a wider cell than the rest. Each energy is taken against its own cell's clean slab."], "run_times": ["a search for a fragment's poses with the learned potential PET-MAD (159 atoms): 2,479 s on 16 vCPUs (Intel Xeon).", "a search for a step's saddles with the learned potential PET-MAD (160 atoms): 4,355 s on 16 vCPUs (AMD EPYC).", "rev-vdW-DF2 search for a saddle and its ends in our DFT code, with the learned potential PET-MAD choosing the steps (160 atoms): 2,171 s on 16 vCPUs (AMD EPYC).", "rev-vdW-DF2 relaxation of a slab in our DFT code (120 atoms): 125 s on 16 vCPUs (AMD EPYC).", "a run of our DFT code that needed more memory, 2 runs (120 to 160 atoms): 271 to 345 s each on 16 vCPUs (AMD EPYC).", "rev-vdW-DF2 single point on a slab in our DFT code, with a search for lower electronic states, 2 runs (120 to 160 atoms): 1,102 to 2,146 s each on 32 vCPUs (Intel Xeon).", "r²SCAN+rVV10 single point on a slab in our DFT code, with a search for lower electronic states, 2 runs (120 to 160 atoms): 624 to 994 s each on 16 vCPUs (AMD EPYC, Intel Xeon).", "optB88-vdW single point on a slab in our DFT code, with a search for lower electronic states, 2 runs (120 to 160 atoms): 323 to 324 s each on 16 vCPUs (AMD EPYC, Intel Xeon).", "RPBE single point on a slab in our DFT code, with a search for lower electronic states, 2 runs (120 to 160 atoms): 217 to 226 s each on 16 vCPUs (AMD EPYC, Intel Xeon).", "rev-vdW-DF2 single point on a slab in our DFT code, with a search for lower electronic states (120 atoms): 122 s on 16 vCPUs (AMD EPYC).", "searches for saddles and their ends with a learned potential, and not DFT (160 atoms): 24 s on one shared H100.", "rev-vdW-DF2 force constants of an adsorbate by finite differences in our DFT code, 7 runs (160 atoms): 2,107 to 8,191 s each on 16 vCPUs (AMD EPYC, Intel Xeon)."]}